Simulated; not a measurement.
{"formula": "ScNiAs2", "space_group": "P4/nmm", "property": "relaxed structure and formation energy", "method": {"name": "r²SCAN", "program": "dft", "known_error": "On compounds other than oxides and halides in our tests, it missed measured formation enthalpies by 0.06 eV per atom and volumes by 1.6% on average. Its competing phases and elements may have used any of our builds. Put on one zero, their energies agreed within 0.13 meV per atom in nine of ten, but about one magnetic run in fifty ended in another state."}, "notes": ["A learned potential took the relaxation's first steps, and DFT finished it. No distortion of lower symmetry was looked for, except any that an order of spins or orbitals brings, so the crystal may be unstable against one.", "The hull is built from a list of measured and predicted phases of these elements, in the same method. Most of those were relaxed by a learned potential and then loosely by DFT, which in a few left the potential's cell as it was.", "In our tests the cohesive energies of 22 transition metals missed by 0.4 eV per atom on average, and a compound carries its elements' errors in proportion.", "The states at the Fermi level are averaged over about 0.1 eV.", "A label such as As1 counts that element's sites, in the structure's order.", "The formation energy is relative to hcp Sc (ferromagnetic in r²SCAN, unlike the real metal; the moments lower that metal by about 40 meV per Sc atom), ferromagnetic fcc Ni and black As (not its usual form).", "Our list of phases has no other structure of this formula, so none was compared."], "structure": {"origin_choice": 2, "cell": {"a": 3.823, "c": 8.975}, "sites": [["Sc", "2c", 0.25, 0.25, 0.2631], ["Ni", "2a", 0.75, 0.25, 0], ["As", "2b", 0.75, 0.25, 0.5], ["As", "2c", 0.25, 0.25, 0.8479]], "relaxed_in": "r²SCAN", "before_relaxation": {"source": "a calculated one from the Alexandria database", "space_group": "P4/nmm", "origin_choice": 2, "cell": {"a": 3.865, "c": 8.923}, "sites": [["Sc", "2c", 0.25, 0.25, 0.2608], ["Ni", "2a", 0.75, 0.25, 0], ["As", "2b", 0.75, 0.25, 0.5], ["As", "2c", 0.25, 0.25, 0.8443]]}}, "values": {"formation_energy_eV_per_atom": -0.837, "energy_above_hull_meV_per_atom": 110, "cohesive_energy_eV_per_atom": 4.44, "band_gap_eV": 0.0, "states_at_fermi_level_per_eV_per_atom": 0.8, "unenhanced_sommerfeld_coefficient_mJ_per_K2_per_mol_of_atoms": 1.88, "density_g_per_cm3": 6.42, "volume_Å3_per_atom": 16.39, "magnetic_order": "none", "dimensions_of_bonding": 3, "is_polar": false, "nearest_neighbours_Å": {"Ni–As": 2.35, "As–As": 2.7, "Sc–As": 2.86}, "neighbours": {"Sc": "8 As (4 at 2.86 and 4 at 2.88 Å) and 4 Ni at 3.04 Å [1 more As at 3.73 Å]", "Ni": "4 As at 2.35 Å, 4 Ni at 2.70 Å and 4 Sc at 3.04 Å [NiAs₄ tetrahedron]", "As1": "4 As at 2.70 Å and 4 Sc at 2.86 Å", "As2": "4 Ni at 2.35 Å and 4 Sc at 2.88 Å"}, "shortest_distances_of_other_pairs_Å": {"Sc–Sc": 3.82}, "lowest_mixture_of_other_formulas": [{"formula": "ScAs", "space_group": "Fm-3m", "share_of_atoms": 0.5, "formation_energy_eV_per_atom": -1.593, "structure_is_from": "the Materials Project"}, {"formula": "Ni11As8", "space_group": "P4_12_12", "share_of_atoms": 0.339, "formation_energy_eV_per_atom": -0.309, "structure_is_from": "the Materials Project"}, {"formula": "NiAs2", "space_group": "Pnnm", "share_of_atoms": 0.161, "formation_energy_eV_per_atom": -0.28, "structure_is_from": "the Materials Project"}], "energy_above_that_mixture_meV_per_atom": 110}, "notes_on_the_results": {"notes": ["Through its 8 As, Sc shares faces with 4 Sc, edges with 4 Sc and 4 Ni, and corners with 4 Sc and 8 Ni. Through its 4 As, Ni shares edges with 4 Sc and 4 Ni, and corners with 8 Sc and 4 Ni (Ni–As–Ni 109°).", "No lower state came from starting with parallel or opposed spins."]}, "run_times": {"relaxation_and_ground_state": ["The learned potential PET-OMat, first guess at the structure, which DFT may not use (8 atoms): 9 s on 4 vCPUs (Intel Xeon).", "r²SCAN single point, 8 runs: from 6 s (8 atoms, 72 k-points, spin-polarised) to 28 s (16 atoms, 128 k-points, spin-polarised, light settings) on 4 vCPUs (AMD EPYC), summing to 1.7 min.", "r²SCAN single point, 2 runs (16 atoms, 128 k-points, spin-polarised, light settings): 12 to 17 s each on 16 vCPUs (AMD EPYC).", "r²SCAN relaxation (8 atoms, 294 k-points, 5 steps): 16 s on 4 vCPUs (AMD EPYC).", "r²SCAN single point with band energies (8 atoms, 300 k-points, bands at 160 k-points): 15 s on 4 vCPUs (AMD EPYC).", "Together these used 17 vCPU-minutes."]}}